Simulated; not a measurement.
{"formula": "LaPdBi", "space_group": "F-43m", "property": "relaxed structure and ground state", "method": {"name": "HSEsol", "program": "dft", "in_general": "The crystal is relaxed with density functional theory in a plane-wave PAW code, using HSEsol, a hybrid of PBEsol with a quarter of exact exchange at short range, with spin. DFT starts from a learned potential's guess (PET-MAD or PET-OMat) where that lies near the starting structure, and from the starting structure too where the guess goes far. A few collinear magnetic orders are tried wherever a moment survives, and the relaxation keeps the starting symmetry unless such an order lowers it. All this is at 0 K, for perfectly ordered crystals, without zero-point energy, spin–orbit coupling, a Hubbard U or long-range dispersion forces. Here r²SCAN relaxes each crystal first and searches its magnetic orders. HSEsol then relaxes it again on a coarser k-mesh, and its energy is corrected to the usual mesh by the change that r²SCAN shows between the two. In HSE06, where we tested it, that leaves an error of about 2 meV per atom in an insulator, and up to 20 in a metal. Where both functionals give a crystal no moments and a gap of over 0.15 eV, and r²SCAN shows that the coarser mesh displaces its structure, that is corrected in the same way.", "caveats": ["Spin–orbit coupling, which is left out, may narrow or close this gap. In our tests on 266 insulators with bismuth, pooled over methods from PBE and r²SCAN to hybrids and G₀W₀, it took 0.45 eV off the gap in the median, and up to 1.7.", "HSEsol keeps HSE06's screening length, which HSE06's authors chose partly by its agreement with 13 solids' measured band gaps, and this crystal may have been among them."]}, "structure": {"cell": {"a": 6.836}, "sites": [["La", "4a", 0, 0, 0], ["Pd", "4c", 0.25, 0.25, 0.25], ["Bi", "4b", 0.5, 0.5, 0.5]], "relaxed_in": "HSEsol", "starting_structure": "a calculated one from the Materials Project", "before_relaxation": {"space_group": "F-43m", "cell": {"a": 6.925}, "sites": [["La", "4a", 0, 0, 0], ["Pd", "4c", 0.25, 0.25, 0.25], ["Bi", "4b", 0.5, 0.5, 0.5]]}}, "values": {"volume_Å3_per_atom": 26.62, "density_g_per_cm3": 9.45, "formation_energy_eV_per_atom": -1.228, "band_gap_eV": 0.48, "least_direct_gap_eV": 1.07, "magnetic_order": "none"}, "notes_on_the_results": {"notes": ["Relaxed LaPdBi: space group F-43m, 3 atoms in the primitive cell, 26.62 Å³ per atom, 9.45 g/cm³", "Neighbours: La has 4 Pd at 2.96 Å and 6 Bi at 3.42 Å. Pd has 4 Bi at 2.96 Å and 4 La at 2.96 Å. Bi has 4 Pd at 2.96 Å and 6 La at 3.42 Å.", "Formation energy: −1.228 eV per atom, from double hcp La (space group P6_3/mmc), fcc Pd (space group Fm-3m, ferromagnetic in the lowest state that our search found in HSEsol, unlike the real metal) and rhombohedral Bi (space group R-3m).", "Magnetism: no moments. No lower state with moments came from a search in r²SCAN, or from a start with high spins in HSEsol.", "r²SCAN had relaxed the crystal to 27.67 Å³ per atom.", "Band gap (HSEsol): 0.48 eV, indirect, from Γ to a point near k = (0.75, 0, 0). The least direct gap is 1.07 eV, at Γ. Spin–orbit coupling, which is left out, may narrow or close this gap. In our tests on 266 insulators with bismuth, pooled over methods from PBE and r²SCAN to hybrids and G₀W₀, it took 0.45 eV off the gap in the median, and up to 1.7. On this structure r²SCAN's gap is 0.38 eV, and its least direct gap is 0.85 eV. Here k is in the reciprocal axes of the conventional cell."]}, "run_times": {"this_calculation": ["r²SCAN single point, 6 runs (3 atoms): from 2 s (5×5×5 k-mesh, light settings) to 19 s (8×8×8 k-mesh) on 4 vCPUs, summing to 49 s.", "r²SCAN relaxation (3 atoms, 6×6×6 k-mesh, 4 steps): 15 s on 4 vCPUs (Intel Xeon).", "HSEsol single point, 3 runs (3 atoms, 5×5×5 k-mesh): from 14 s to 37 s (both of those: spin-polarised) on 16 vCPUs (AMD EPYC), summing to 78 s.", "HSEsol relaxation (3 atoms, 5×5×5 k-mesh, 5 steps): 34 s on 16 vCPUs (AMD EPYC).", "r²SCAN single point with band energies, 2 runs (3 atoms, 7×7×7 k-mesh): 9 s (bands at 8 k-points) and 13 s (bands at 69 k-points) on 4 vCPUs (Intel Xeon).", "HSEsol single point with band energies (3 atoms, 6×6×6 k-mesh, bands at 1 k-point): 12 s on 16 vCPUs (AMD EPYC).", "Together these used 39 vCPU-minutes."]}}